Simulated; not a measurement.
{"formula": "MnVO4", "space_group": "C2/m", "property": "effective masses", "method": {"name": "r²SCAN+U without spin–orbit coupling or phonons, as the bare bands' conductivity masses, averaged over each edge's carriers at 300 K", "program": "The DFT code and BoltzTraP2 26.3.1"}, "notes": ["A carrier's mass is the harmonic mean over directions.", "The distance to the next band is the least at one k-point, among the states within 0.1 eV of the edge.", "The moments are held in their order, which a real crystal may have lost at 300 K. Another order, even of nearly the same energy, can halve or double a heavy mass.", "Values are capped at 50 mₑ. A heavier mass is only rough, and the interpolation's noise can make it far too light.", "These masses can depend strongly on the U, and with the same U two codes differed by a quarter in one of our tests. Real carriers in such a crystal may hop as small polarons, which are left out.", "The remaining notes are on the crystal's structure and ground state.", "In our tests on oxides, the gap in r²SCAN with a U missed measured ones by 0.5 eV on average, and was about as often too wide as too narrow.", "r²SCAN+U can choose the wrong magnetic order, or give one to a crystal that really has none."], "caution": "Some of these results are doubtful; see the notes after them.", "structure": {"cell": {"a": 11.567, "b": 3.694, "c": 6.96, "beta": 106.25}, "sites": [["Mn", "4i", 0.2046, 0, 0.3011], ["V", "4i", 0.1021, 0, 0.7422], ["O", "4i", 0.0507, 0, 0.3485], ["O", "4i", 0.1324, 0, 0.9835], ["O", "4i", 0.2596, 0, 0.6657], ["O", "4i", 0.3696, 0, 0.3002]], "relaxed_in": "r²SCAN+U (U = 1.7 eV on Mn and 1 eV on V)", "starting_structure": "a calculated one from the Alexandria database"}, "values": {"electron_mass_mₑ": 1.1, "electron_masses_by_direction_mₑ": {"along b": 0.44, "along a": 2.8, "normal to the ab plane": "over 50"}, "electron_density_of_states_mass_mₑ": 2.2, "effective_density_of_conduction_states_at_300_K_per_cm3": 8.3e+19, "distance_to_the_next_conduction_band_of_its_spin_eV": 0.07, "hole_mass_mₑ": 6.7, "hole_masses_by_direction_mₑ": {"along b": 3.0, "at 6° from [10−1]": 15, "at 20° from the normal to the ab plane": 22}, "hole_density_of_states_mass_mₑ": 13, "effective_density_of_valence_states_at_300_K_per_cm3": 1.2e+21, "distance_to_the_next_valence_band_of_its_spin_eV": 0.0}, "ground_state": {"method": "r²SCAN+U", "program": "dft", "energy_above_hull_meV_per_atom": 18, "magnetic_order": "antiferromagnetic"}, "notes_on_the_results": {"notes": ["Electrons: 0.44 mₑ along b, 2.83 along a and 1900 normal to the ab plane, with a harmonic mean of 1.13. Their density-of-states mass, with all bands and valleys, is 2.22 mₑ. At the edge's own wavevector, the next band of its spin lies 0.13 eV higher. Among the states within 0.1 eV of the edge, that vertical distance falls to about 0.07 eV.", "The gap of these bands, 1.39 eV, is well under HSE06's, 2.84, but HSE06 can overstate the gaps of such compounds, so either may be the nearer.", "The magnetic cell is twice as large as the crystal's primitive cell. That folds the bands, so the next band can be the same one, brought from another wavevector.", "The remaining notes are on the crystal's structure and ground state.", "Another structure of this formula, one from the Materials Project in space group Imma, lies 13 meV per atom below the crystal."], "on_the_method": {"known_error": "We have no test on magnets or on bands as narrow as its holes', whose masses depend strongly on the functional and the U, and whose real carriers often hop as small polarons."}}, "run_times": {"this_property": ["r²SCAN+U single point with band energies, 6 runs (24 atoms, 144 k-points, spin-polarised): from 8 s (bands at 1 k-point) to 1.8 min (bands at 320 k-points) on 16 vCPUs, summing to 4.9 min.", "BoltzTraP2, band interpolation and Boltzmann transport (24 atoms, 8 bands, 518 irreducible k-points): 9 s on 4 vCPUs (AMD EPYC).", "Together these used 79 vCPU-minutes."]}}